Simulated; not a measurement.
{"material": "amorphous SiO₂/largely crystalline HfO₂ with an oxide layer of 50% La and 50% Li", "family": "dipole layers between amorphous silica and largely crystalline hafnia", "design": {"dopant": "La", "codopant": "Li", "share": 50}, "added_cations_1e14_per_cm2": {"La": 3.63, "Li": 3.63}, "method": "Learned potentials made this structure. NEP89 quenched the two films, and PET-MAD relaxed them, and then, with every mass set to 25 u, melted the middle of the stack at 5000 K, held it at 3200 K for 4.5 ps, cooled it to 1400 K in 9 ps and then to 100 K, and relaxed it. r²SCAN at 500 eV (PAW, Γ point, dipole correction) then relaxed it for up to 12 steps, towards 0.12 eV/Å. Atoms tagged 0 stayed where the potentials put them, and those tagged 2 moved as one body. The undoped stacks' and crystalline oxides' values were calculated beforehand in the DFT code, with the same PAW files. A threshold shift is the vacuum step of a blank, which is the same stack with a layer of HfO₂, less this stack's.", "check_against_measurements": "This method missed its check: for six elements, differences between mean shifts were 0.32 V off, where 0.25 was allowed and predicting no change gives 0.44. That supports a large change's direction, and not its size. The other quantities are unchecked. No measured shift was compared for Li.", "limits": "There is no silicon channel, gate metal or fixed charge, and the layer was put at the interface by hand. The potentials have no explicit long-range electrostatics. PET-MAD's energies favour large dipoles more than r²SCAN's do, so it probably exaggerates differences between layers. The slab's free faces can set its gap. The melt's height is fixed by an assumed volume for each oxide, which the added thickness mostly repeats.", "note": "This is one small glass. Its step scatters from glass to glass by 0.6 to 1.2 V, depending on the layer, so only the mean of many is a prediction. A state's shares are as the DFT code divides it among the atoms, and another division would give other shares.", "zero_of_the_shifts": "The blank only adds HfO₂ to HfO₂, which should shift nothing, yet its vacuum step lies 0.26 ± 0.05 V from that of the stack with no layer, for an unknown cause. So the zero of these shifts is unsure by about that much, and those from the blank were mostly more negative than the measured ones.", "threshold_shift_of_all_cells_V": {"mean": -0.989, "standard_error": 0.079, "cells": 128, "mean_from_the_stack_with_no_layer": -0.724}, "r2SCAN": {"vacuum_step_hafnia_less_silica_eV": -0.039, "slab_gap_eV": 4.33, "highest_filled_state_shares": {"Si": 0.0, "O": 0.95, "Hf": 0.04, "Li": 0.0, "La": 0.0}, "lowest_empty_state_shares": {"Si": 0.31, "O": 0.66, "Hf": 0.01, "Li": 0.01, "La": 0.01}, "threshold_shift_V": -1.489, "largest_force_left_eV_per_angstrom": 0.053, "dopants": {"La": {"effective_coordination_number": 5.09, "oxygen_bond_angstrom": 2.416, "share_of_its_oxygens_on_Si": 0.38, "share_of_its_oxygens_on_Hf": 0.67}, "Li": {"effective_coordination_number": 3.19, "oxygen_bond_angstrom": 1.935, "share_of_its_oxygens_on_Si": 0.36, "share_of_its_oxygens_on_Hf": 0.64}}, "Si_O_Si_bridges": 42, "oxygens_on_one_Si": 11, "O_O_bonds": 0}, "structure_from_the_learned_potentials": {"cell_angstrom": [10.5, 10.5, 28.0], "elements": "Si O O O O O O O O O Si O Si O O Si Si Si O O O O Si O O O O O Si O O Si O O O Si Si O O O O O O O O Si O Si O O Si Si Si O Si Si Si Si O O Si O O Si O O O Si O O Si O O O Hf Hf Hf O O Hf Hf O O O O Hf O O O Hf O O Hf O O O Hf O O Hf Hf Hf O Hf O O O O Hf O Hf O O O Hf Hf O O O O Hf O Hf O Hf O O O O Hf O O O O O O O Hf O O O O Hf Hf Li O La O O O O La Li La O Li La O Li O", "tags": "1011111110001011000010010010010011111100010010001011111110001100110001112112111111112222111212121212212112212222211121222121221212221121112112221111111111111111", "positions_angstrom": [[5.677, 5.148, 13.464], [1.604, 3.578, 8.422], [8.82, 1.628, 9.583], [0.261, 3.511, 10.649], [6.695, 5.912, 12.366], [8.266, 9.588, 9.503], [7.518, 0.444, 11.583], [5.589, 3.736, 10.754], [5.811, 9.332, 10.328], [5.848, 6.997, 8.785], [1.526, 3.075, 6.889], [8.261, 9.441, 5.158], [8.826, 1.418, 11.203], [1.726, 1.472, 6.824], [9.173, 5.512, 11.824], [9.902, 8.481, 14.26], [8.939, 3.014, 5.804], [4.393, 4.19, 6.831], [9.164, 0.213, 7.281], [5.529, 4.785, 5.773], [4.784, 1.268, 10.102], [5.599, 0.946, 5.986], [9.341, 0.075, 5.663], [0.032, 8.717, 12.72], [7.541, 5.536, 7.342], [2.897, 3.779, 6.225], [0.502, 4.228, 13.183], [0.413, 10.182, 5.401], [8.28, 0.438, 8.601], [3.243, 8.291, 12.53], [4.138, 5.215, 8.064], [7.196, 8.347, 5.79], [8.252, 8.515, 14.357], [7.82, 8.11, 11.632], [0.945, 8.916, 10.233], [0.603, 9.776, 11.62], [2.15, 8.894, 9.098], [4.467, 0.25, 12.858], [1.435, 9.415, 7.641], [3.192, 10.084, 5.753], [8.231, 4.339, 5.101], [10.08, 0.472, 11.48], [5.116, 2.912, 7.527], [6.744, 0.899, 8.316], [8.065, 6.48, 9.724], [7.1, 5.345, 5.783], [7.702, 2.66, 6.828], [7.386, 6.855, 8.286], [3.272, 9.702, 10.125], [7.171, 6.848, 5.102], [1.558, 4.231, 9.956], [4.305, 6.551, 8.979], [3.36, 9.83, 12.211], [8.848, 2.792, 12.082], [4.74, 10.319, 9.581], [7.893, 6.458, 11.378], [7.342, 9.45, 10.848], [1.708, 10.411, 6.385], [7.702, 8.119, 7.319], [9.097, 1.572, 5.012], [9.944, 4.046, 11.953], [1.438, 5.757, 10.417], [4.488, 10.1, 7.982], [6.295, 1.896, 7.125], [3.086, 7.618, 8.667], [8.126, 5.692, 15.618], [5.653, 8.899, 5.808], [4.717, 10.113, 6.373], [10.487, 3.394, 6.315], [3.014, 3.72, 10.573], [4.324, 4.583, 11.115], [4.181, 6.1, 10.508], [4.707, 5.953, 22.988], [10.291, 3.577, 15.984], [3.874, 5.841, 16.38], [6.146, 9.456, 21.461], [7.902, 10.18, 15.861], [4.214, 4.959, 12.706], [3.586, 2.791, 18.783], [7.586, 1.154, 18.802], [2.375, 7.757, 18.808], [5.39, 6.23, 14.715], [6.15, 2.465, 19.401], [6.289, 5.79, 19.412], [2.265, 5.955, 22.936], [0.896, 2.455, 21.456], [9.958, 9.454, 22.987], [5.031, 0.706, 21.17], [3.619, 9.441, 19.059], [2.729, 0.853, 18.704], [9.04, 0.231, 17.638], [10.28, 7.705, 21.173], [5.108, 9.329, 17.588], [5.032, 7.704, 21.174], [3.97, 0.451, 17.073], [10.281, 4.206, 21.172], [6.995, 7.29, 15.547], [2.265, 2.455, 22.929], [8.434, 8.178, 17.058], [8.812, 4.203, 22.564], [6.149, 2.454, 21.466], [5.213, 4.172, 18.759], [9.958, 5.954, 22.987], [7.485, 7.363, 18.802], [1.325, 0.772, 17.31], [5.031, 4.203, 21.173], [2.307, 0.702, 20.974], [8.452, 2.793, 18.132], [0.897, 5.955, 21.461], [2.266, 9.458, 22.934], [3.559, 4.202, 22.562], [7.516, 2.457, 22.943], [7.559, 4.2, 20.98], [6.53, 0.573, 17.251], [2.07, 4.196, 18.87], [1.536, 3.838, 14.99], [7.559, 0.71, 20.981], [1.023, 2.514, 19.295], [7.558, 7.704, 20.98], [4.706, 9.454, 22.985], [3.559, 0.703, 22.559], [5.291, 4.346, 16.817], [6.146, 5.953, 21.463], [3.689, 5.572, 18.629], [3.56, 7.703, 22.563], [7.516, 9.458, 22.934], [6.474, 9.327, 19.207], [2.309, 4.206, 20.975], [1.049, 9.425, 19.286], [8.811, 7.704, 22.564], [9.96, 2.453, 22.985], [10.28, 0.704, 21.169], [1.043, 7.867, 17.29], [2.624, 5.589, 14.752], [4.707, 2.452, 22.988], [2.064, 4.64, 16.895], [1.171, 5.998, 19.319], [0.213, 9.688, 17.367], [7.516, 5.956, 22.936], [8.898, 6.026, 18.694], [0.114, 7.1, 14.61], [2.309, 7.704, 20.979], [0.896, 9.455, 21.46], [8.812, 0.704, 22.564], [10.33, 2.232, 17.662], [6.155, 3.735, 14.046], [10.163, 6.062, 16.817], [1.906, 0.026, 12.204], [6.059, 9.251, 15.633], [2.856, 2.462, 14.872], [3.618, 7.728, 17.09], [4.786, 1.371, 14.971], [4.502, 2.85, 9.45], [7.885, 3.398, 15.746], [6.051, 7.261, 17.324], [5.756, 1.948, 11.474], [1.812, 6.53, 12.67], [10.131, 9.727, 15.328], [8.626, 4.307, 19.414], [7.52, 1.268, 14.858]]}, "structure_after_r2SCAN": {"cell_angstrom": [10.5, 10.5, 28.0], "elements": "Si O O O O O O O O O Si O Si O O Si Si Si O O O O Si O O O O O Si O O Si O O O Si Si O O O O O O O O Si O Si O O Si Si Si O Si Si Si Si O O Si O O Si O O O Si O O Si O O O Hf Hf Hf O O Hf Hf O O O O Hf O O O Hf O O Hf O O O Hf O O Hf Hf Hf O Hf O O O O Hf O Hf O O O Hf Hf O O O O Hf O Hf O Hf O O O O Hf O O O O O O O Hf O O O O Hf Hf Li O La O O O O La Li La O Li La O Li O", "tags": "1011111110001011000010010010010011111100010010001011111110001100110001112112111111112222111212121212212112212222211121222121221212221121112112221111111111111111", "positions_angstrom": [[5.762, 4.924, 13.278], [1.604, 3.578, 8.422], [8.826, 1.615, 9.581], [0.212, 3.497, 10.544], [6.725, 5.804, 12.234], [8.282, 9.571, 9.473], [7.56, 0.388, 11.566], [5.569, 3.779, 10.473], [5.834, 9.323, 10.281], [5.848, 6.997, 8.785], [1.526, 3.075, 6.889], [8.261, 9.441, 5.158], [8.848, 1.373, 11.198], [1.726, 1.472, 6.824], [9.204, 5.484, 11.769], [9.96, 8.288, 14.048], [8.939, 3.014, 5.804], [4.393, 4.19, 6.831], [9.164, 0.213, 7.281], [5.529, 4.785, 5.773], [4.783, 1.274, 10.089], [5.599, 0.946, 5.986], [9.341, 0.075, 5.663], [0.044, 8.603, 12.532], [7.541, 5.536, 7.342], [2.897, 3.779, 6.225], [0.55, 4.134, 13.041], [0.413, 10.182, 5.401], [8.28, 0.438, 8.601], [3.275, 8.199, 12.442], [4.138, 5.215, 8.064], [7.196, 8.347, 5.79], [8.324, 8.271, 14.123], [7.798, 8.053, 11.56], [0.962, 8.93, 10.151], [0.634, 9.745, 11.552], [2.176, 8.887, 9.063], [4.537, 0.118, 12.717], [1.435, 9.415, 7.641], [3.192, 10.084, 5.753], [8.231, 4.339, 5.101], [10.137, 0.472, 11.461], [5.116, 2.912, 7.527], [6.744, 0.899, 8.316], [8.12, 6.456, 9.669], [7.1, 5.345, 5.783], [7.702, 2.66, 6.828], [7.386, 6.855, 8.286], [3.311, 9.665, 10.119], [7.171, 6.848, 5.102], [1.519, 4.241, 9.918], [4.303, 6.561, 8.959], [3.391, 9.73, 12.105], [8.849, 2.763, 12.05], [4.766, 10.324, 9.576], [7.927, 6.415, 11.309], [7.358, 9.417, 10.816], [1.708, 10.411, 6.385], [7.702, 8.119, 7.319], [9.097, 1.572, 5.012], [9.938, 4.011, 11.872], [1.388, 5.773, 10.298], [4.488, 10.1, 7.982], [6.295, 1.896, 7.125], [3.11, 7.631, 8.598], [8.242, 5.414, 15.274], [5.653, 8.899, 5.808], [4.717, 10.113, 6.373], [10.487, 3.394, 6.315], [2.963, 3.721, 10.544], [4.315, 4.565, 10.976], [4.123, 6.116, 10.483], [4.8, 5.652, 22.683], [10.4, 3.286, 15.742], [3.987, 5.56, 16.136], [6.238, 9.155, 21.156], [7.986, 9.926, 15.608], [4.283, 4.788, 12.578], [3.669, 2.494, 18.51], [7.653, 0.845, 18.514], [2.471, 7.455, 18.512], [5.475, 5.944, 14.554], [6.236, 2.17, 19.101], [6.37, 5.487, 19.112], [2.358, 5.654, 22.632], [0.988, 2.154, 21.151], [10.05, 9.154, 22.682], [5.124, 0.405, 20.865], [3.698, 9.149, 18.778], [2.805, 0.566, 18.428], [9.098, -0.116, 17.422], [10.372, 7.404, 20.868], [5.175, 9.04, 17.303], [5.125, 7.403, 20.869], [4.055, 0.18, 16.816], [10.374, 3.905, 20.867], [7.117, 7.018, 15.307], [2.358, 2.154, 22.624], [8.541, 7.847, 16.777], [8.904, 3.902, 22.26], [6.241, 2.154, 21.161], [5.295, 3.862, 18.477], [10.05, 5.653, 22.682], [7.569, 7.051, 18.516], [1.408, 0.471, 17.028], [5.124, 3.903, 20.868], [2.399, 0.402, 20.669], [8.549, 2.473, 17.834], [0.989, 5.655, 21.156], [2.358, 9.158, 22.629], [3.652, 3.901, 22.257], [7.609, 2.156, 22.638], [7.652, 3.899, 20.676], [6.601, 0.357, 16.927], [2.154, 3.896, 18.585], [1.639, 3.587, 14.751], [7.651, 0.409, 20.676], [1.111, 2.215, 18.989], [7.651, 7.404, 20.675], [4.799, 9.153, 22.68], [3.652, 0.402, 22.254], [5.36, 3.988, 16.532], [6.238, 5.652, 21.158], [3.782, 5.283, 18.34], [3.653, 7.402, 22.258], [7.608, 9.157, 22.629], [6.571, 9.053, 18.885], [2.402, 3.905, 20.67], [1.128, 9.123, 19.009], [8.903, 7.403, 22.259], [10.052, 2.152, 22.68], [10.372, 0.403, 20.864], [1.155, 7.597, 16.992], [2.691, 5.369, 14.54], [4.799, 2.151, 22.683], [2.169, 4.347, 16.626], [1.255, 5.703, 19.01], [0.294, 9.402, 17.124], [7.609, 5.655, 22.631], [8.962, 5.699, 18.398], [0.197, 6.922, 14.375], [2.401, 7.403, 20.674], [0.989, 9.154, 21.155], [8.904, 0.403, 22.259], [10.422, 1.952, 17.361], [6.255, 3.468, 13.722], [10.269, 5.782, 16.559], [1.942, -0.057, 12.173], [6.156, 8.966, 15.386], [2.947, 2.223, 14.584], [3.724, 7.454, 16.813], [4.893, 1.182, 14.806], [4.384, 2.794, 9.366], [8.028, 3.119, 15.474], [6.136, 6.946, 17.055], [5.78, 2.083, 11.397], [1.869, 6.436, 12.582], [10.193, 9.521, 15.102], [8.716, 3.974, 19.106], [7.723, 1.002, 14.57]]}, "run_times": ["melt and quench of 2 cells with the learned potential PET-MAD, 64 runs (160 atoms): 3,018 to 5,734 s each on 4 vCPUs (AMD EPYC, Intel Xeon).", "r²SCAN relaxation, 128 runs (160 atoms): 147 to 932 s each on 16 vCPUs (AMD EPYC, Intel Xeon).", "HSE06 single point, 4 runs (160 atoms): 391 to 880 s each on 16 vCPUs (AMD EPYC, Intel Xeon)."]}